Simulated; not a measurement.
{"formula": "CaAg2SiTe4", "space_group": "I-42m", "property": "large polarons", "method": {"name": "r²SCAN+rVV10, by Fröhlich's model and Feynman's solution of it, from the band masses, the Born charges and the vibrations at Γ, with the response to a field in r²SCAN", "program": "dft", "known_error": "In our tests on six simple semiconductors and halides, the electrons' coupling lay within 20% of the value that follows from measurements in five (listed by Devreese, arXiv:cond-mat/0004497) and was half of it in CuCl (whose measured phonon we took from memory), and holes, edges of d or f bands and compounds of Pb, Bi or Po weren't tested."}, "notes": ["Spin–orbit coupling is left out. Where an edge is made of the levels of Te, other than s levels, it can change that carrier's mass severalfold, and the other values change with the mass.", "Masses are in electron masses, at the polar phonons' energy from each band edge, and α is the Fröhlich coupling. The model leaves out short-range forces, which can trap a carrier whatever its α.", "Here k is in the reciprocal vectors of the cell that is given.", "The remaining notes are on the crystal's structure and ground state.", "r²SCAN+rVV10 puts Cu's and Ag's filled d levels too high, so such a compound's gap is typically 0.6 to 1.1 eV too narrow, and can close."], "caution": "Some of these results are doubtful; see the notes after them.", "structure": {"cell": {"a": 6.788, "c": 11.22}, "sites": [["Ag", "4d", 0, 0.5, 0.25], ["Ca", "2a", 0, 0, 0], ["Si", "2b", 0, 0, 0.5], ["Te", "8i", 0.2137, 0.2137, 0.3707]], "relaxed_in": "r²SCAN+rVV10", "starting_structure": "a calculated one from the Alexandria database"}, "values": {"electron_frohlich_coupling": null, "electron_polaron_binding_meV": null, "electron_polaron_mass_m_e": null, "hole_frohlich_coupling": null, "hole_polaron_binding_meV": null, "hole_polaron_mass_m_e": null, "mean_longitudinal_polar_phonon_meV": null}, "ground_state": {"method": "r²SCAN+rVV10", "program": "dft", "energy_above_hull_meV_per_atom": 83, "magnetic_order": "none"}, "notes_on_the_results": {"notes": ["A vibration at Γ is too near zero to tell whether the crystal would distort. It lies at 11i cm⁻¹, and its kinetic energy is 64% Te, 24% Ag and 11% Ca.", "ε∞ is 7.46. What follows is for the undistorted crystal, and leaves out any vibration that stays imaginary with the long wave's own field. By the others, 1/ε∞ − 1/ε₀, as a mean over directions, is 0.0333. The longitudinal polar modes that screen most lie between 12 and 44 meV. One mean stands for them only roughly. Of all this, only ε∞ counts as a value.", "Electrons, at the zone-boundary point k = (0, 0, 1): the conductivity mass is 0.96, and α uses ⟨√m⟩² = 0.97. Summed over the polar modes, α is 0.82, and with a mean phonon of 23 meV the length √(ħ/2mω) is 13.2 Å. The polaron is bound by 18.8 meV, and its mass is 1.1. None of these numbers for the electrons counts as a value, since the crystal may distort, and since in r²SCAN+rVV10 another valley at Γ, or a flat stretch of the band, lies within 0.05 eV of their edge, and the model leaves that out.", "Holes, at the zone-boundary point k = (0.5, 0.5, 0): the conductivity mass is 0.43, and α uses ⟨√m⟩² = 0.44. Summed over the polar modes, α is 0.55, and with a mean phonon of 23 meV the length √(ħ/2mω) is 19.5 Å. The polaron is bound by 12.7 meV, and its mass is 0.48. Another valley at Γ, 0.12 eV further from the gap, is left out. None of these numbers for the holes counts as a value, since the crystal may distort.", "With so narrow a calculated gap, ε∞ and a light band's mass can be far off, and the polarons' values with them."]}, "run_times": {"this_property": ["r²SCAN+rVV10 finite-difference Γ-point phonons with their ground state (8 atoms, 75 k-points): 37 s on 16 vCPUs (AMD EPYC).", "r²SCAN DFPT permittivity and Born charges with their ground state (8 atoms, 75 k-points, further k-points of its own for the field's response): 20 s on 16 vCPUs (AMD EPYC).", "r²SCAN+rVV10 single point with band energies, 5 runs (8 atoms, 32 k-points): from 7 s (bands at 3 k-points) to 19 s (bands at 42 k-points) on 4 vCPUs, summing to 61 s.", "Together these used 19 vCPU-minutes."]}}